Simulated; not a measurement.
{"material": "amorphous TiO₂ on SiGe", "family": "amorphous insulators on silicon, germanium and other cubic channels", "design": {"channel": "SiGe", "host": "Ti", "guest": null, "share": 0.2, "nitrogen": 0}, "what": "one periodic stack of amorphous TiO₂ and SiGe(001), with two interfaces", "formula": "Ti40Ge44O96Si44", "method": "A stack is periodic, with two abrupt interfaces on SiGe(001), and has no native oxide, interlayer, hydrogen or fixed charge. The insulator has just enough extra anions to take the electrons of the faces' cut bonds. The channel is an unstrained, ordered cell of eight atoms, and not a random alloy. The insulator was melted and quenched between the faces by the learned potential PET-MAD, with every mass set to 25 u, under restraints that keep the channel whole, its back bonds free of anions, the anions apart and the film unpolarised. Then r²SCAN relaxed it for up to about eight steps at one k-point, with the channel's inner planes held, and lined up the two sides by the potentials at their atoms. The insulator's edges are medians over 6 cells of the glass alone, which PET-MAD quenched and r²SCAN relaxed. They are from PBE0 with 1/ε∞ of exact exchange, in one snapshot of PET-MAD's zero-point and 300 K vibrations. The channel's edges are HSE06's at r²SCAN's lattice, with the valence edge raised as spin–orbit coupling raises r²SCAN's. The code is our DFT code, but for the channel's lattice and spin–orbit shift and the glass's ε∞, which are VASP's.", "check_against_measurements": {"summary": "This method failed its check, against internal photoemission from one group on 12 channels and photoemission from seven groups on silicon. Between channels, a change in the insulator's conduction edge over the channel's valence edge was 0.68 eV off (root mean square), where 0.5 was allowed and predicting no change gives 0.70. A change of insulator was 0.69 eV off for electrons, against 0.64, and 0.87 for holes, against 0.92. Without silica, both were about twice as far off as predicting no change. Against internal photoemission, the conduction edges of insulators other than silica lay 0.5 eV too low on silicon, on average, and 0.5 eV too high on germanium. Barriers for holes were 0.7 eV too high on average, and Al₂O₃'s and HfO₂'s on silicon 0.9 to 2.3 eV too high. Nine of the alloy channels weren't compared, SiGe among them. The channel's gap, which the barrier for electrons subtracts, is unchecked, as are the density, the permittivity and the bonds.", "properties": {}}, "caveats": ["The potential feels no long-range field, and it sets where the ions near the interface end up, and so the interface's dipole. Melting eight pairs again in r²SCAN moved their mean barriers by up to 0.7 eV, and the standard errors leave that out.", "A stack has a gap if r²SCAN gives it over 0.3 eV at its one k-point. The others are averaged in, and the mean is unsound if they are the majority.", "By our own rule, a cell is partly crystallised if its cations' strongest Bragg peak is over half a perfect crystal's. Glassy ones have 0.15 to 0.4 of it, and some lie between.", "The hybrid's gaps of these glasses can miss those of real films by about 2 eV either way. Silica's is 9.9 eV against a measured 8.9 (Afanas'ev and Stesmans, 2000)."], "this_stack": {"electron_barrier_ev": 0.59, "hole_barrier_ev": 3.189, "r2scan_gap_at_one_k_point_ev": 0.699}, "mean_of_all_stacks": {"electron_barrier_ev": 0.527, "hole_barrier_ev": 3.253, "percent_with_a_gap": 90.0}, "partly_crystallised": false, "strongest_bragg_peak_of_the_cations": 0.23, "mean_atom_of_the_channel_faces": {"bonds_to_insulator_anions": 2.0, "bonds_to_insulator_cations": 0.0, "bonds_along_the_face": 0.0, "share_with_under_four_bonds": 0.0}, "largest_force_left_ev_angstrom": 0.244, "quench_ps": 14.4, "structure_from_learned_potential": {"lattice_angstrom": [[11.106, 0.0, 0.0], [0.0, 11.106, 0.0], [0.0, 0.0, 30.823]], "sites_fractional": [["Si", 0.9757, 0.985, 0.4466], ["Ge", 0.2563, 0.2571, 0.4526], ["Si", 0.9753, 0.4778, 0.4494], ["Ge", 0.2678, 0.7651, 0.4509], ["Si", 0.476, 0.9735, 0.4556], ["Ge", 0.7747, 0.2651, 0.447], ["Si", 0.4718, 0.4642, 0.4595], ["Ge", 0.7745, 0.7619, 0.4536], ["Si", 0.1187, 0.3732, 0.4067], ["Ge", 0.3806, 0.1188, 0.4084], ["Si", 0.1221, 0.8758, 0.4066], ["Ge", 0.3857, 0.6164, 0.4102], ["Si", 0.6143, 0.373, 0.4099], ["Ge", 0.8802, 0.1244, 0.3999], ["Si", 0.6187, 0.8711, 0.4105], ["Ge", 0.8778, 0.621, 0.4048], ["Si", 0.0059, 0.2509, 0.3589], ["Ge", 0.2469, 0.0019, 0.3616], ["Si", 0.0034, 0.7486, 0.361], ["Ge", 0.2475, 0.5015, 0.3629], ["Si", 0.502, 0.2468, 0.3623], ["Ge", 0.7403, 0.9969, 0.3614], ["Si", 0.5038, 0.7461, 0.363], ["Ge", 0.7402, 0.4986, 0.3623], ["Si", 0.1223, 0.125, 0.3153], ["Ge", 0.3778, 0.375, 0.3153], ["Si", 0.1223, 0.625, 0.3153], ["Ge", 0.3778, 0.875, 0.3153], ["Si", 0.6223, 0.125, 0.3153], ["Ge", 0.8778, 0.375, 0.3153], ["Si", 0.6223, 0.625, 0.3153], ["Ge", 0.8778, 0.875, 0.3153], ["Si", 0.0027, 0.0, 0.2702], ["Ge", 0.2472, 0.25, 0.2702], ["Si", 0.0027, 0.5, 0.2702], ["Ge", 0.2472, 0.75, 0.2702], ["Si", 0.5027, 0.0, 0.2702], ["Ge", 0.7472, 0.25, 0.2702], ["Si", 0.5027, 0.5, 0.2702], ["Ge", 0.7472, 0.75, 0.2702], ["Si", 0.1223, 0.375, 0.2252], ["Ge", 0.3778, 0.125, 0.2252], ["Si", 0.1223, 0.875, 0.2252], ["Ge", 0.3778, 0.625, 0.2252], ["Si", 0.6223, 0.375, 0.2252], ["Ge", 0.8778, 0.125, 0.2252], ["Si", 0.6223, 0.875, 0.2252], ["Ge", 0.8778, 0.625, 0.2252], ["Si", 0.0027, 0.25, 0.1802], ["Ge", 0.2472, 0.0, 0.1802], ["Si", 0.0027, 0.75, 0.1802], ["Ge", 0.2472, 0.5, 0.1802], ["Si", 0.5027, 0.25, 0.1802], ["Ge", 0.7472, 0.0, 0.1802], ["Si", 0.5027, 0.75, 0.1802], ["Ge", 0.7472, 0.5, 0.1802], ["Si", 0.1223, 0.125, 0.1351], ["Ge", 0.3778, 0.375, 0.1351], ["Si", 0.1223, 0.625, 0.1351], ["Ge", 0.3778, 0.875, 0.1351], ["Si", 0.6223, 0.125, 0.1351], ["Ge", 0.8778, 0.375, 0.1351], ["Si", 0.6223, 0.625, 0.1351], ["Ge", 0.8778, 0.875, 0.1351], ["Si", 0.0014, 0.0053, 0.0878], ["Ge", 0.2537, 0.2448, 0.09], ["Si", 0.0061, 0.4983, 0.0931], ["Ge", 0.2487, 0.7499, 0.0901], ["Si", 0.5083, 0.995, 0.0893], ["Ge", 0.7515, 0.2539, 0.0891], ["Si", 0.5033, 0.5022, 0.0898], ["Ge", 0.7521, 0.7454, 0.0867], ["Si", 0.1316, 0.3822, 0.0504], ["Ge", 0.3868, 0.1229, 0.045], ["Si", 0.1271, 0.8784, 0.0452], ["Ge", 0.3892, 0.6348, 0.0449], ["Si", 0.6327, 0.389, 0.0452], ["Ge", 0.8911, 0.1451, 0.0413], ["Si", 0.6289, 0.8751, 0.0408], ["Ge", 0.8929, 0.6159, 0.0451], ["Si", 0.0328, 0.2725, 0.9982], ["Ge", 0.274, 0.9801, 0.9986], ["Si", 0.0241, 0.7376, 0.0024], ["Ge", 0.2367, 0.5238, 0.0038], ["Si", 0.5287, 0.2425, 0.0067], ["Ge", 0.7362, 0.0364, 0.9997], ["Si", 0.4879, 0.7693, 0.9953], ["Ge", 0.7665, 0.502, 0.9915], ["O", 0.2283, 0.0019, 0.9442], ["O", 0.9724, 0.6143, 0.9074], ["O", 0.1453, 0.7774, 0.6416], ["O", 0.7246, 0.1962, 0.7976], ["O", 0.038, 0.2183, 0.6763], ["O", 0.9971, 0.0612, 0.4906], ["O", 0.9711, 0.1727, 0.9207], ["Ti", 0.1009, 0.6393, 0.5319], ["O", 0.6646, 0.9907, 0.8528], ["O", 0.899, 0.0738, 0.7308], ["O", 0.2566, 0.3384, 0.7343], ["Ti", 0.6379, 0.2292, 0.8543], ["Ti", 0.9417, 0.2347, 0.6267], ["O", 0.6637, 0.9437, 0.6754], ["O", 0.6296, 0.4507, 0.5983], ["O", 0.7566, 0.1901, 0.4971], ["Ti", 0.882, 0.3254, 0.9135], ["O", 0.5447, 0.5859, 0.8327], ["O", 0.3855, 0.8685, 0.9863], ["Ti", 0.2149, 0.4184, 0.6063], ["O", 0.8367, 0.5908, 0.5863], ["Ti", 0.7598, 0.0726, 0.6937], ["Ti", 0.1831, 0.1378, 0.5573], ["O", 0.8794, 0.8552, 0.6131], ["O", 0.7953, 0.0044, 0.9476], ["O", 0.3902, 0.015, 0.8686], ["Ti", 0.4907, 0.4416, 0.8033], ["O", 0.5221, 0.5013, 0.5069], ["Ti", 0.1783, 0.49, 0.7184], ["Ti", 0.7183, 0.3718, 0.7418], ["O", 0.0072, 0.7566, 0.5569], ["O", 0.8457, 0.8578, 0.882], ["O", 0.7642, 0.6471, 0.9661], ["O", 0.5837, 0.0401, 0.5957], ["O", 0.879, 0.5848, 0.8128], ["O", 0.7751, 0.7179, 0.5082], ["Ti", 0.2006, 0.7627, 0.8324], ["Ti", 0.3906, 0.3652, 0.9224], ["Ti", 0.4954, 0.1032, 0.5533], ["Ti", 0.8261, 0.7388, 0.5646], ["Ti", 0.5128, 0.9264, 0.8434], ["O", 0.682, 0.9945, 0.7569], ["O", 0.8276, 0.7064, 0.732], ["O", 0.0606, 0.1728, 0.7849], ["O", 0.1503, 0.5325, 0.5722], ["Ti", 0.8922, 0.1791, 0.7789], ["O", 0.8212, 0.1163, 0.6423], ["Ti", 0.1477, 0.1252, 0.9208], ["Ti", 0.0576, 0.0731, 0.7004], ["O", 0.061, 0.8413, 0.7278], ["Ti", 0.4004, 0.6955, 0.7532], ["O", 0.5293, 0.6964, 0.9532], ["O", 0.9501, 0.7977, 0.9631], ["O", 0.2787, 0.2413, 0.9102], ["O", 0.3615, 0.3719, 0.4692], ["O", 0.6843, 0.2057, 0.7126], ["Ti", 0.8706, 0.051, 0.8987], ["Ti", 0.0445, 0.8778, 0.6075], ["Ti", 0.5445, 0.6437, 0.8944], ["O", 0.4661, 0.8891, 0.7853], ["O", 0.2532, 0.479, 0.9482], ["O", 0.8731, 0.3751, 0.6308], ["O", 0.5272, 0.2629, 0.5484], ["O", 0.7647, 0.4076, 0.9447], ["O", 0.3731, 0.8766, 0.4686], ["Ti", 0.8722, 0.1088, 0.5275], ["O", 0.6836, 0.5222, 0.7681], ["Ti", 0.7939, 0.8973, 0.8278], ["O", 0.3729, 0.4274, 0.592], ["O", 0.1264, 0.64, 0.9826], ["O", 0.2865, 0.6174, 0.7129], ["Ti", 0.7574, 0.5032, 0.6278], ["O", 0.3272, 0.6995, 0.8061], ["Ti", 0.0194, 0.5003, 0.8288], ["O", 0.1035, 0.4278, 0.7842], ["O", 0.6755, 0.8018, 0.5848], ["Ti", 0.717, 0.9413, 0.6054], ["Ti", 0.1706, 0.751, 0.6982], ["Ti", 0.3167, 0.9949, 0.7578], ["O", 0.2137, 0.0512, 0.7194], ["O", 0.1095, 0.9936, 0.5719], ["O", 0.7254, 0.4555, 0.6926], ["O", 0.4898, 0.2498, 0.8886], ["O", 0.2033, 0.203, 0.503], ["O", 0.4508, 0.3284, 0.9747], ["Ti", 0.6966, 0.6298, 0.7132], ["Ti", 0.7152, 0.6133, 0.8222], ["O", 0.1486, 0.4984, 0.8681], ["O", 0.5239, 0.0346, 0.4995], ["O", 0.6213, 0.1459, 0.9852], ["O", 0.3491, 0.3503, 0.8203], ["O", 0.1753, 0.1502, 0.8561], ["O", 0.949, 0.1967, 0.5681], ["Ti", 0.97, 0.7347, 0.7612], ["O", 0.0383, 0.9877, 0.6541], ["O", 0.044, 0.9937, 0.8872], ["O", 0.6332, 0.3796, 0.839], ["O", 0.0813, 0.6751, 0.809], ["O", 0.4575, 0.5026, 0.9032], ["O", 0.5506, 0.3236, 0.7603], ["O", 0.8772, 0.8841, 0.4585], ["O", 0.8773, 0.3799, 0.4653], ["O", 0.7137, 0.6397, 0.8843], ["O", 0.1704, 0.4538, 0.6624], ["Ti", 0.8527, 0.7148, 0.9216], ["O", 0.9842, 0.3678, 0.9625], ["O", 0.1901, 0.9223, 0.8093], ["O", 0.8732, 0.3297, 0.7567], ["O", 0.4964, 0.7918, 0.8741], ["O", 0.7006, 0.7718, 0.8095], ["O", 0.7945, 0.9923, 0.5542], ["O", 0.1561, 0.2667, 0.5961], ["O", 0.4693, 0.0507, 0.7295], ["Ti", 0.1416, 0.5918, 0.9144], ["O", 0.2034, 0.7272, 0.8909], ["Ti", 0.5109, 0.4179, 0.5603], ["Ti", 0.077, 0.0376, 0.8308], ["Ti", 0.5795, 0.158, 0.7637], ["O", 0.93, 0.8616, 0.7958], ["O", 0.5595, 0.7369, 0.727], ["O", 0.3098, 0.8316, 0.7263], ["Ti", 0.3604, 0.1692, 0.8554], ["O", 0.897, 0.0663, 0.8312], ["O", 0.0275, 0.5495, 0.4907], ["O", 0.2197, 0.7126, 0.5022], ["O", 0.337, 0.0973, 0.5683], ["O", 0.9352, 0.3854, 0.8627], ["O", 0.707, 0.6455, 0.6563], ["O", 0.4412, 0.5354, 0.7598], ["O", 0.5148, 0.1435, 0.8184], ["Ti", 0.2163, 0.2899, 0.7852], ["O", 0.3049, 0.1348, 0.7917], ["Ti", 0.5707, 0.9121, 0.729], ["O", 0.1342, 0.1819, 0.98], ["O", 0.0659, 0.6169, 0.7218], ["O", 0.7693, 0.2012, 0.8917]]}, "structure_after_r2scan": {"lattice_angstrom": [[11.106, 0.0, 0.0], [0.0, 11.106, 0.0], [0.0, 0.0, 30.823]], "sites_fractional": [["Si", 0.9739, 0.9862, 0.4464], ["Ge", 0.259, 0.2597, 0.4485], ["Si", 0.974, 0.4797, 0.4472], ["Ge", 0.265, 0.7656, 0.4506], ["Si", 0.4749, 0.9708, 0.4517], ["Ge", 0.7743, 0.267, 0.4448], ["Si", 0.4729, 0.464, 0.4528], ["Ge", 0.7727, 0.764, 0.4508], ["Si", 0.1188, 0.3742, 0.4058], ["Ge", 0.3807, 0.1193, 0.4065], ["Si", 0.121, 0.8759, 0.4073], ["Ge", 0.3815, 0.6194, 0.4088], ["Si", 0.6155, 0.3699, 0.4067], ["Ge", 0.8808, 0.1256, 0.3994], ["Si", 0.618, 0.8686, 0.4087], ["Ge", 0.877, 0.6234, 0.4034], ["Si", 0.0059, 0.2515, 0.3582], ["Ge", 0.2455, 0.0, 0.361], ["Si", 0.0037, 0.7502, 0.3604], ["Ge", 0.2465, 0.5009, 0.3616], ["Si", 0.5013, 0.2456, 0.3603], ["Ge", 0.7409, 0.9963, 0.3608], ["Si", 0.5021, 0.7458, 0.3615], ["Ge", 0.7414, 0.4983, 0.3608], ["Si", 0.1223, 0.125, 0.3153], ["Ge", 0.3778, 0.375, 0.3153], ["Si", 0.1223, 0.625, 0.3153], ["Ge", 0.3778, 0.875, 0.3153], ["Si", 0.6223, 0.125, 0.3153], ["Ge", 0.8778, 0.375, 0.3153], ["Si", 0.6223, 0.625, 0.3153], ["Ge", 0.8778, 0.875, 0.3153], ["Si", 0.0027, 0.0, 0.2702], ["Ge", 0.2472, 0.25, 0.2702], ["Si", 0.0027, 0.5, 0.2702], ["Ge", 0.2472, 0.75, 0.2702], ["Si", 0.5027, 0.0, 0.2702], ["Ge", 0.7472, 0.25, 0.2702], ["Si", 0.5027, 0.5, 0.2702], ["Ge", 0.7472, 0.75, 0.2702], ["Si", 0.1223, 0.375, 0.2252], ["Ge", 0.3778, 0.125, 0.2252], ["Si", 0.1223, 0.875, 0.2252], ["Ge", 0.3778, 0.625, 0.2252], ["Si", 0.6223, 0.375, 0.2252], ["Ge", 0.8778, 0.125, 0.2252], ["Si", 0.6223, 0.875, 0.2252], ["Ge", 0.8778, 0.625, 0.2252], ["Si", 0.0027, 0.25, 0.1802], ["Ge", 0.2472, 0.0, 0.1802], ["Si", 0.0027, 0.75, 0.1802], ["Ge", 0.2472, 0.5, 0.1802], ["Si", 0.5027, 0.25, 0.1802], ["Ge", 0.7472, 0.0, 0.1802], ["Si", 0.5027, 0.75, 0.1802], ["Ge", 0.7472, 0.5, 0.1802], ["Si", 0.1223, 0.125, 0.1351], ["Ge", 0.3778, 0.375, 0.1351], ["Si", 0.1223, 0.625, 0.1351], ["Ge", 0.3778, 0.875, 0.1351], ["Si", 0.6223, 0.125, 0.1351], ["Ge", 0.8778, 0.375, 0.1351], ["Si", 0.6223, 0.625, 0.1351], ["Ge", 0.8778, 0.875, 0.1351], ["Si", 0.9991, 0.0047, 0.0884], ["Ge", 0.251, 0.2466, 0.0903], ["Si", 0.0012, 0.5023, 0.0932], ["Ge", 0.2463, 0.7504, 0.0899], ["Si", 0.5028, 0.9973, 0.0888], ["Ge", 0.7491, 0.2539, 0.0898], ["Si", 0.4995, 0.5039, 0.0904], ["Ge", 0.747, 0.7481, 0.0871], ["Si", 0.123, 0.3805, 0.0512], ["Ge", 0.3786, 0.1232, 0.0434], ["Si", 0.1205, 0.8764, 0.0448], ["Ge", 0.3823, 0.6318, 0.0436], ["Si", 0.6243, 0.3856, 0.0467], ["Ge", 0.8827, 0.1385, 0.0419], ["Si", 0.6198, 0.8735, 0.04], ["Ge", 0.8834, 0.617, 0.0449], ["Si", 0.0142, 0.2726, 0.0013], ["Ge", 0.266, 0.9761, 0.9984], ["Si", 0.0157, 0.7355, 0.0025], ["Ge", 0.2265, 0.5203, 0.0053], ["Si", 0.5229, 0.2419, 0.0063], ["Ge", 0.7261, 0.0333, 0.0001], ["Si", 0.4772, 0.7693, 0.9947], ["Ge", 0.7514, 0.5014, 0.9939], ["O", 0.2094, 0.0043, 0.9452], ["O", 0.9609, 0.6136, 0.902], ["O", 0.1319, 0.7761, 0.6394], ["O", 0.7002, 0.1879, 0.7971], ["O", 0.0217, 0.2189, 0.6682], ["O", 0.9945, 0.0602, 0.4914], ["O", 0.9491, 0.1724, 0.9222], ["Ti", 0.0941, 0.6419, 0.5309], ["O", 0.6371, 0.9807, 0.8497], ["O", 0.8758, 0.0776, 0.7281], ["O", 0.2141, 0.3406, 0.739], ["Ti", 0.6155, 0.2313, 0.8532], ["Ti", 0.9073, 0.2332, 0.6252], ["O", 0.6372, 0.9422, 0.6736], ["O", 0.6159, 0.4534, 0.5932], ["O", 0.757, 0.1937, 0.4956], ["Ti", 0.8464, 0.3201, 0.9196], ["O", 0.5109, 0.5826, 0.8267], ["O", 0.3761, 0.8676, 0.9822], ["Ti", 0.2235, 0.4167, 0.597], ["O", 0.8243, 0.5929, 0.5853], ["Ti", 0.734, 0.07, 0.6926], ["Ti", 0.1828, 0.1299, 0.5508], ["O", 0.8639, 0.8557, 0.6108], ["O", 0.7818, 0.9967, 0.9473], ["O", 0.3659, 0.0155, 0.8679], ["Ti", 0.4576, 0.4394, 0.8011], ["O", 0.536, 0.502, 0.4984], ["Ti", 0.2383, 0.4901, 0.71], ["Ti", 0.6898, 0.371, 0.7388], ["O", 0.9982, 0.7592, 0.5559], ["O", 0.8244, 0.8496, 0.8807], ["O", 0.7541, 0.6418, 0.9633], ["O", 0.5722, 0.0405, 0.5924], ["O", 0.852, 0.5775, 0.813], ["O", 0.7725, 0.7177, 0.5057], ["Ti", 0.1804, 0.7582, 0.8319], ["Ti", 0.3736, 0.3632, 0.9232], ["Ti", 0.4917, 0.0988, 0.5472], ["Ti", 0.8169, 0.7397, 0.5624], ["Ti", 0.4839, 0.9209, 0.8428], ["O", 0.658, 0.9942, 0.7536], ["O", 0.8225, 0.6805, 0.7287], ["O", 0.0352, 0.1629, 0.7829], ["O", 0.1329, 0.5328, 0.572], ["Ti", 0.8663, 0.176, 0.7781], ["O", 0.7932, 0.1117, 0.6401], ["Ti", 0.1288, 0.1278, 0.9222], ["Ti", 0.0355, 0.0807, 0.6982], ["O", 0.0491, 0.8054, 0.7291], ["Ti", 0.3851, 0.6999, 0.7504], ["O", 0.5177, 0.6953, 0.952], ["O", 0.9458, 0.7899, 0.9606], ["O", 0.2635, 0.2374, 0.9105], ["O", 0.3629, 0.3747, 0.4668], ["O", 0.6569, 0.2032, 0.7104], ["Ti", 0.8552, 0.0516, 0.8992], ["Ti", 0.0308, 0.8775, 0.6068], ["Ti", 0.5212, 0.6403, 0.8944], ["O", 0.4438, 0.8886, 0.7845], ["O", 0.2428, 0.4758, 0.9495], ["O", 0.846, 0.377, 0.6298], ["O", 0.5197, 0.2592, 0.5416], ["O", 0.7297, 0.4056, 0.9476], ["O", 0.3694, 0.8794, 0.4669], ["Ti", 0.8686, 0.1129, 0.5268], ["O", 0.6525, 0.521, 0.7644], ["Ti", 0.7673, 0.8896, 0.8279], ["O", 0.3685, 0.4455, 0.5738], ["O", 0.1165, 0.6363, 0.983], ["O", 0.3166, 0.6419, 0.6964], ["Ti", 0.7373, 0.5078, 0.6251], ["O", 0.301, 0.6991, 0.8021], ["Ti", 0.9871, 0.5013, 0.8404], ["O", 0.0583, 0.3984, 0.8031], ["O", 0.6637, 0.8036, 0.5798], ["Ti", 0.7042, 0.9419, 0.6019], ["Ti", 0.1671, 0.7391, 0.6948], ["Ti", 0.291, 0.9964, 0.7582], ["O", 0.1872, 0.0463, 0.7189], ["O", 0.0957, 0.9964, 0.574], ["O", 0.6977, 0.4552, 0.6896], ["O", 0.4705, 0.2495, 0.8873], ["O", 0.2006, 0.1968, 0.4969], ["O", 0.4458, 0.3263, 0.973], ["Ti", 0.6806, 0.627, 0.7111], ["Ti", 0.6883, 0.6029, 0.8211], ["O", 0.1358, 0.4904, 0.8733], ["O", 0.5319, 0.0304, 0.4949], ["O", 0.6172, 0.1475, 0.9844], ["O", 0.3255, 0.3459, 0.821], ["O", 0.1491, 0.1581, 0.8558], ["O", 0.9401, 0.2053, 0.5683], ["Ti", 0.9502, 0.7242, 0.7649], ["O", 0.0132, 0.9782, 0.6575], ["O", 0.0249, 0.9934, 0.8877], ["O", 0.611, 0.38, 0.8359], ["O", 0.0572, 0.6669, 0.8115], ["O", 0.4374, 0.4989, 0.9006], ["O", 0.5245, 0.3223, 0.758], ["O", 0.8724, 0.8882, 0.4577], ["O", 0.8748, 0.3832, 0.4631], ["O", 0.6852, 0.6296, 0.882], ["O", 0.2296, 0.4366, 0.6553], ["Ti", 0.8422, 0.7131, 0.9215], ["O", 0.947, 0.3651, 0.9686], ["O", 0.1634, 0.9186, 0.8098], ["O", 0.843, 0.3244, 0.7548], ["O", 0.4677, 0.7842, 0.8718], ["O", 0.68, 0.7621, 0.8081], ["O", 0.7854, 0.998, 0.5523], ["O", 0.1798, 0.2623, 0.5856], ["O", 0.4439, 0.0515, 0.729], ["Ti", 0.1316, 0.5922, 0.9157], ["O", 0.1942, 0.7246, 0.89], ["Ti", 0.5125, 0.4177, 0.55], ["Ti", 0.0568, 0.0382, 0.8313], ["Ti", 0.5542, 0.1557, 0.7631], ["O", 0.8986, 0.8559, 0.7912], ["O", 0.545, 0.7376, 0.7277], ["O", 0.2912, 0.8327, 0.7279], ["Ti", 0.3383, 0.1704, 0.8552], ["O", 0.8762, 0.0605, 0.8311], ["O", 0.0235, 0.5545, 0.4886], ["O", 0.2164, 0.7133, 0.5025], ["O", 0.3336, 0.0758, 0.5584], ["O", 0.8965, 0.3924, 0.8717], ["O", 0.6849, 0.6484, 0.6541], ["O", 0.3814, 0.5209, 0.7554], ["O", 0.4911, 0.1461, 0.8172], ["Ti", 0.1754, 0.2889, 0.7901], ["O", 0.2774, 0.1306, 0.7925], ["Ti", 0.5458, 0.9128, 0.7261], ["O", 0.1176, 0.193, 0.9782], ["O", 0.1077, 0.5846, 0.7157], ["O", 0.7451, 0.1955, 0.8913]]}, "definitions": "The barrier for holes is the channel's valence edge less the insulator's, and that for electrons is the insulator's conduction edge less the channel's. By our own rule, the glass's valence edge passes over one filled level for every 20 anions, which in oxides usually puts it 0.2 to 0.7 eV under the highest, and with nitrogen can put it further. Its conduction edge passes over up to as many empty levels that are spread over fewer than ten atoms.", "run_times": ["r²SCAN and HSE06 on the channel's crystal in our DFT code (8 atoms): 40 s on 16 vCPUs (AMD EPYC).", "melt, quench and vibrations of the glass with PET-MAD, 6 runs (105 atoms): 1,273 to 3,228 s each on 4 vCPUs (AMD EPYC, Intel Xeon).", "r²SCAN relaxation of the glass in our DFT code, 6 runs (105 atoms): 143 to 1,404 s each on 16 vCPUs (AMD EPYC, Intel Xeon).", "levels of the glass in our DFT code, once with HSE06 and twice with dielectric-dependent PBE0, 6 runs (105 atoms): 282 to 732 s each on 16 vCPUs (AMD EPYC).", "melt and quench of the insulator on the channel with PET-MAD, 10 runs (224 atoms): 685 to 1,403 s each on 16 vCPUs (AMD EPYC, Intel Xeon).", "r²SCAN relaxation of the stack in our DFT code, 10 runs (224 atoms): 160 to 587 s each on 16 vCPUs (AMD EPYC, Intel Xeon)."]}